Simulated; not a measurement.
{"formula": "Y4SiTe2S", "space_group": "P2/m", "property": "Bader charges", "method": {"name": "r²SCAN+rVV10, with Bader's analysis of the density", "program": "our DFT code", "known_error": "In our tests on over 100 crystals, our DFT code's and VASP's mean charges of an element differed by 0.01 e in the median, and by about 0.3 e at most, in perchlorates, where our DFT code's match a calculation with all the electrons."}, "notes": ["A Bader charge is not an oxidation state: in a salt it's usually smaller, and in an alloy it also counts how the atoms share the space.", "Our own script averages the atoms' charges, and gives any maximum of the density on a bond between two like atoms of a non-metal or metalloid to those atoms.", "Electrons between the atoms, as in an electride, count as an atom's unless the density has a maximum there.", "The values leave out spin–orbit coupling."], "structure": {"cell": {"a": 7.143, "b": 4.143, "c": 7.417, "beta": 108.88}, "sites": [["Y", "2m", 0.2598, 0, 0.7876], ["Y", "2n", 0.236, 0.5, 0.2159], ["Si", "1a", 0, 0, 0], ["Te", "1f", 0, 0.5, 0.5], ["Te", "1g", 0.5, 0, 0.5], ["S", "1e", 0.5, 0.5, 0]], "relaxed_in": "r²SCAN+rVV10", "starting_structure": "a calculated one from the Alexandria database"}, "values": {"mean_charges_e": {"Y": 1.7, "Si": -2.25, "Te": -1.43, "S": -1.69}, "mean_basin_volumes_Å3": {"Y": 16.4, "Si": 34.1, "Te": 39.4, "S": 29.1}}, "ground_state": {"method": "r²SCAN+rVV10", "program": "our DFT code", "energy_above_hull_meV_per_atom": 13, "magnetic_order": "none"}, "run_times": {"this_property": ["Our DFT code, r²SCAN+rVV10 single point with Bader charges (8 atoms, 420 k-points): 14 s on 16 vCPUs (AMD EPYC)."]}}